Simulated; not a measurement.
{"step": "Mo(acac)3* → Mo(CH3C(O)CC(CH3)O)(acac)2* + H*", "covered_by": "CH3*, 8 in the cell, or 4.6 a nm²", "abbreviations": {"acac": "acetylacetonate, C5H7O2"}, "face": "Mo(110)", "about": "Part of a network of reactions for the thermal atomic layer deposition of Mo on itself. The slab was cut from the crystal at rev-vdW-DF2's lattice (a = 3.149 Å), and is 6.7 Å thick, with its lowest 50% of atoms held. In rev-vdW-DF2's tests of this slab with Cl, CO and an adatom, a finer k-mesh than the energies' moved an energy of adsorption by up to 0.03 eV (1.5%), a wider cell (where the site was the same) by 0.02 eV (0.8%), and more held layers by 0.02 eV (0.9%), where the percentages are of those energies' mean size. ", "method": "Plane-wave PAW DFT in our DFT code. rev-vdW-DF2 made the structures and vibrations, from starts that learned potentials proposed, and r²SCAN+rVV10, optB88-vdW and RPBE are single points on those structures. optB88-vdW is close kin to rev-vdW-DF2, so their agreement shows little. RPBE has no dispersion, so it binds large fragments too weakly, to the slab and to each other. A star marks what is adsorbed. Energies are electronic, with no zero-point energy unless they say so. PET-MAD ran with D3 dispersion. The slab is Mo100, with its lowest 50 atoms held, in a cell of 1.75 nm² by 27.5 Å, with a dipole correction. Its k-mesh is 2×2 shifted for structures and 3×3 for energies, which are extrapolated from a Gaussian smearing of 0.2 eV. Each energy had a search for lower electronic states. rev-vdW-DF2's also tested for a magnet, and the other methods have spin only where it found one. In a bond or a structure the slab's atoms are marked (s) and the layer's (l), and z is from the slab's highest atom under the layer alone. Atoms count as bonded within 1.22 times the sum of their covalent radii plus 0.1 Å, and hollows of different stacking aren't told apart. Wavenumbers are with the slab held still, so by the reduced mass the stretch of a bond to one of its atoms is too low, by up to about half where that atom is much the lighter. The layer is held still too, so the stretch of a heavy atom's bond to one of its light atoms can be several times too low. The layer's copies are spectators, and whatever the equation names is added to them. Every structure has that same count, which stay whole on the slab but are arranged anew, and its energy is taken against the layer alone, as its own search arranged it, which needn't be the lowest way. What is added can squeeze the spectators into the rest of a small cell, which can cost more than on a wide face at this coverage. Only a metal atom that is added, bare or in a complex, may bond to spectators, and not if one of its ligands is their like. Any other bond to one counts as another species, and so as another step. Whether such a layer would form, or last at a process's temperature, isn't tested here. Each reactant and product is at its lowest found, in a cell of its own with the whole layer. But Mo(acac)3* was sought by landing the free molecule, so a lower form may lie behind a barrier. A path may pass through such a form, and the values still count from the given one.", "the_layer_alone_in_rev-vdW-DF2": {"copies_by_their_bonds": {"C to 3 Mo": 8}}, "search": "The learned potential PET-MAD began 18 scans and 40 guesses with the bonds half made, tried tops in 96 further arrangements of the spectators, and refined the lowest. A further search put DFT's top on the clean face among the spectators. DFT tried only the lowest few paths, and a lower one may exist. Moves between sites, of the spectators too, are taken to be faster than the step.", "known_errors": ["Against 15 barriers of small molecules on Ru, Rh, Ir and NiAl, derived from measurements (three are those of functionals that match molecular beams, one of them RPBE), the mean absolute error was 0.41 eV (46% of the mean size) in rev-vdW-DF2, 0.50 (55%) in r²SCAN+rVV10, 0.35 (39%) in optB88-vdW and 0.16 (18%) in RPBE. On average rev-vdW-DF2 put the 7 from the gas 0.56 eV (77%) too low, the 5 splittings on the surface 0.29 eV (31%) too low and the 3 recombinations 0.28 eV (22%) too high. In rev-vdW-DF2, 29 differences between them of over 0.2 eV (0.87 on average) were 58% off, and 86% had the right sign. So rev-vdW-DF2 missed our pass mark (0.2 eV and 25%, with differences under 50% off and 85% right in sign). RPBE met it. Trends between faces are barely tested. No measured case had a halogen, a precursor or a large ligand, or was on Mo or a silicide.", "In all 26 whole reactions that were checked against tabulated enthalpies (of metal halides, carbonyls and RuO₄), all four methods put the way from the gaseous precursor to the film too far uphill, by a mean 1.6 to 1.9 eV a molecule (47% to 57% of the mean size). Their spread doesn't show this error, and how it's shared among the steps is unknown.", "That check is of clean faces. Among spectators only two values were checked, water's binding among O on Ru and CO's barrier to burning among O on Rh (with 0.44 of a layer, against the measured 0.5), and the mean absolute error was 0.18 eV (20% of the mean size) in rev-vdW-DF2, 0.33 (37%) in r²SCAN+rVV10, 0.18 (21%) in optB88-vdW and 0.27 (30%) in RPBE. These are too few for a pass.", "A lower arrangement may exist. A fragment that is no step's reactant has seldom had such a start.", "Of 161 random states and tops on covered faces, a search twice as long from another seed found one lower by over 0.1 eV for 29 (18%), by 1.12 eV at most, and only a higher one for 25. It found one for 1 of the 2 that had none.", "In 14 random cases with no spin in the narrower cells, VASP's r²SCAN+rVV10 gave the saddles' heights over their two ends within 0.008 eV of this program's on average (1.0% of their mean size), and 0.04 eV at worst."], "outcome": "The top is a saddle that was converged on DFT's forces, with a negative curvature along its mode. DFT relaxations from its two sides gave the structures before and after it. Those could stop at 0.05 eV/Å, so either may be a shelf and no true minimum.", "top_above_the_reactants_eV": {"covered": {"rev-vdW-DF2": 0.57, "r²SCAN+rVV10": 0.62, "optB88-vdW": 0.63, "RPBE": 0.74, "range": "0.17 eV, 27% of their mean size (0.06 eV without RPBE)"}, "clean": {"rev-vdW-DF2": 0.64, "r²SCAN+rVV10": 0.88, "optB88-vdW": 0.65, "RPBE": 0.63}}, "top_above_the_free_molecule_eV": {"covered": {"rev-vdW-DF2": -2.81, "r²SCAN+rVV10": -2.91, "optB88-vdW": -2.84, "RPBE": 2.74, "range": "5.65 eV, 200% of their mean size (0.10 eV without RPBE)", "signs": "differ, but only by RPBE's"}, "clean": {"rev-vdW-DF2": -6.19, "r²SCAN+rVV10": -6.41, "optB88-vdW": -5.86, "RPBE": -1.36}}, "rise_of_the_top_from_the_clean_face_eV": {"rev-vdW-DF2": 3.38, "r²SCAN+rVV10": 3.5, "optB88-vdW": 3.02, "RPBE": 4.1, "range": "1.08 eV, 31% of their mean size (0.48 eV without RPBE)", "signs": "agree"}, "rates": {"about": "By transition-state theory, at kT/h over the highest in free energy of the top and the two sides, with no tunnelling, diffusion or count of equivalent paths. Where two fragments meet, a constant is per site, and is to be multiplied by both coverages. The adsorbate's atoms vibrate harmonically on a rigid slab, with imaginary modes and those under 50 cm⁻¹ raised to that, which understates the entropy of what is loosely bound. They leave out the layer's own vibrations and the entropy of its arrangements. The products apart have no energy here, so no rise to them is counted.", "°C": [200, 300, 400], "forward": {"rev-vdW-DF2_zero_point_change_to_the_top_eV": -0.13, "rev-vdW-DF2_prefactor_over_the_top_at_300_°C_per_s": "7.0e+12", "log10_rate_constant_per_s": {"rev-vdW-DF2": [8.0, 9.0, 9.6], "r²SCAN+rVV10": [7.6, 8.6, 9.3], "optB88-vdW": [7.5, 8.5, 9.2], "RPBE": [6.2, 7.5, 8.3], "range": [1.8, 1.5, 1.3], "range_without_RPBE": [0.5, 0.5, 0.4]}}, "from_the_gas": {"about": "Of an ideal gas that is trapped at every collision, and then either leaves or takes this step, on 15 sites a nm². It assumes a free way to where the path begins, which may be a ready hole in the layer, so the real chance may be orders of magnitude lower.", "collisions_per_site_and_s_at_10_Pa": [4100.0, 3700.0, 3400.0], "log10_chance_per_collision_if_the_way_in_is_free": {"rev-vdW-DF2": [0.0, 0.0, 0.0], "r²SCAN+rVV10": [0.0, 0.0, 0.0], "optB88-vdW": [0.0, 0.0, 0.0], "RPBE": [-38.7, -33.9, -30.5], "range": [38.7, 33.9, 30.5], "range_without_RPBE": [0.0, 0.0, 0.0]}}}, "in_rev-vdW-DF2": {"apart": {"Mo(acac)3*": "Mo to 4 Mo; C to 1 Mo (×4); H to 1 Mo (×2); C to 3 Mo (×2); O to 1 Mo (×5)"}, "along_the_path": {"before": {"eV_against_the_top_on_the_structures_mesh": -0.22, "parting_C22–H23_Å": 1.15, "bonded": "Mo to 4 Mo; O to 1 Mo (×4); C to 1 Mo (×3); C to 2 Mo (×2); O to 2 Mo; H to 1 Mo"}, "top": {"eV_against_the_top_on_the_structures_mesh": 0.0, "parting_C22–H23_Å": 1.45, "bonded": "Mo to 4 Mo; O to 1 Mo (×4); C to 1 Mo (×2); C to 2 Mo (×3); O to 2 Mo; H to 1 Mo"}, "after": {"eV_against_the_top_on_the_structures_mesh": -1.03, "parting_C22–H23_Å": 2.9, "bonded": "Mo to 4 Mo; O to 1 Mo (×4); C to 1 Mo; C to 2 Mo (×3); O to 2 Mo; H to 3 Mo"}}, "at_the_top": {"bonds_to_the_slab_Å": {"Mo1–Mo(s)": [2.55, 2.68, 2.88, 3.06], "O7–Mo(s)": [2.25], "C8–Mo(s)": [2.44], "C10–Mo(s)": [2.4, 2.52], "C11–Mo(s)": [2.7], "O15–Mo(s)": [2.12], "C20–Mo(s)": [2.35, 2.64], "O21–Mo(s)": [2.1, 2.27], "C22–Mo(s)": [2.15, 2.32], "H23–Mo(s)": [1.81], "O29–Mo(s)": [2.18], "O43–Mo(s)": [2.36]}, "own_bonds_Å": {"C2–C6": 1.5, "Mo1–O7": 2.12, "C6–O7": 1.34, "C6–C8": 1.4, "C8–C10": 1.47, "C10–C11": 1.52, "Mo1–O15": 2.13, "C10–O15": 1.44, "C16–C20": 1.51, "C20–O21": 1.4, "C20–C22": 1.46, "C22–C24": 1.4, "C24–C25": 1.5, "Mo1–O29": 2.09, "C24–O29": 1.36, "C30–C34": 1.5, "Mo1–O35": 2.11, "C34–O35": 1.29, "C34–C36": 1.4, "C36–C38": 1.4, "C38–C39": 1.49, "Mo1–O43": 2.07, "C38–O43": 1.32}, "bader_charge_e": -2.78, "bader_charges_e": {"Mo1": 1.38, "C2": 0.02, "C6": 0.59, "O7": -1.16, "C8": -0.15, "C10": 0.17, "C11": -0.02, "O15": -1.07, "C16": 0.04, "C20": 0.32, "O21": -1.08, "C22": -0.38, "C24": 0.5, "C25": 0.03, "O29": -1.14, "C30": 0.02, "C34": 0.74, "O35": -1.14, "C36": -0.05, "C38": 0.63, "C39": 0.01, "O43": -1.16}, "work_function_eV": {"the_layer_alone": 3.69, "with_it": 3.2}, "wavenumbers_cm-1": "890i 39 69 89 99 103 113 118 131 135 145 150 154 172 178 179 181 199 203 215 222 226 233 235 242 249 251 254 267 273 285 292 304 329 337 345 358 381 400 421 421 435 465 481 490 510 519 544 558 566 586 605 618 639 647 656 756 776 793 822 865 867 912 926 929 959 981 983 993 994 998 1000 1007 1010 1012 1014 1036 1119 1150 1169 1178 1180 1211 1260 1313 1336 1338 1341 1343 1345 1349 1355 1358 1400 1402 1411 1416 1418 1420 1426 1426 1432 1441 1459 1461 1462 1471 1516 1675 2624 2899 2905 2910 2910 2936 2938 2966 2988 2990 3003 3008 3017 3028 3031 3041 3041 3056 3066 3093", "to_the_nearest_spectators_Å": ["H42–H(l) 1.92", "H18–H(l) 2.04", "H42–H(l) 2.06"], "structure_Å": "Mo1 0.00 0.00 2.04; C2 -2.16 2.93 3.97; H3 -3.16 2.49 3.91; H4 -2.24 4.02 4.09; H5 -1.68 2.51 4.87; C6 -1.30 2.54 2.80; O7 -1.61 1.36 2.26; C8 -0.19 3.33 2.51; H9 -0.16 4.26 3.10; C10 1.11 2.98 1.93; C11 2.27 3.67 2.64; H12 2.60 3.02 3.47; H13 3.20 3.82 2.02; H14 1.97 4.65 3.03; O15 1.42 1.58 1.87; C16 -2.81 -5.71 3.24; H17 -2.18 -5.63 4.14; H18 -3.21 -6.73 3.20; H19 -3.65 -5.00 3.34; C20 -2.00 -5.36 2.01; O21 -0.99 -6.28 1.73; C22 -1.73 -3.94 1.76; H23 -2.98 -3.22 1.67; C24 -0.94 -3.04 2.47; C25 -0.28 -3.38 3.77; H26 -0.04 -4.45 3.81; H27 0.64 -2.80 3.93; H28 -0.96 -3.14 4.61; O29 -1.17 -1.73 2.19; C30 0.79 1.03 6.25; H31 -0.18 0.78 6.70; H32 1.59 0.79 6.96; H33 0.79 2.12 6.07; C34 0.95 0.31 4.94; O35 -0.02 0.44 4.11; C36 2.09 -0.46 4.68; H37 2.82 -0.55 5.49; C38 2.38 -1.19 3.52; C39 3.52 -2.15 3.58; H40 4.33 -1.78 4.23; H41 3.18 -3.11 4.00; H42 3.91 -2.34 2.57; O43 1.68 -1.15 2.41; Mo(s) -1.97 1.20 0.04; Mo(s) -1.17 -1.35 0.05; Mo(s) 0.70 1.20 -0.09; Mo(s) 1.57 -1.39 0.07; Mo(s) -0.23 3.78 0.11; Mo(s) 2.48 3.76 -0.04; Mo(s) -2.13 -6.51 -0.03; Mo(s) -2.98 -3.95 0.01; Mo(s) 0.61 -6.43 0.13; Mo(s) -0.21 -3.91 0.00; H(l) 4.67 -0.66 2.04; H(l) -2.26 -8.38 2.47; H(l) 4.70 -4.18 2.08"}}, "notes": ["In RPBE the reactant lies above the free molecule at this structure, so barriers and rates from that state mean little there."], "doubts": ["The barrier to getting through the layer from the gas has no estimate here, and may be what limits this step."], "run_times": ["a search for a fragment's layers with the learned potential PET-MAD (188 atoms): 8,677 s on 16 vCPUs (Intel Xeon).", "anneals by molecular dynamics, and relaxations with a learned potential, and not DFT (132 atoms): 119 s on one shared H100.", "relaxations with a learned potential, and not DFT (132 atoms): 1 s on one shared H100.", "rev-vdW-DF2 relaxation of a slab in our DFT code, 4 runs (132 atoms): 136 to 541 s each on 16 vCPUs (AMD EPYC, Intel Xeon).", "rev-vdW-DF2 single point on a slab in our DFT code, with a search for lower electronic states, 2 runs (132 atoms): 231 to 469 s each on 16 vCPUs (AMD EPYC, Intel Xeon).", "a search for a fragment's poses with the learned potential PET-MAD (143 atoms): 2,936 s on 16 vCPUs (AMD EPYC).", "a search for a step's saddles with the learned potential PET-MAD, 3 runs (143 to 175 atoms): 1,986 to 2,734 s each on 16 vCPUs (AMD EPYC).", "a search for a fragment's poses among spectators with the learned potential PET-MAD (175 atoms): 3,274 s on 16 vCPUs (AMD EPYC).", "rev-vdW-DF2 search for a saddle and its ends in our DFT code, with the learned potential PET-MAD choosing the steps, 3 runs (175 atoms): 1,837 to 7,807 s each on 16 vCPUs (AMD EPYC, Intel Xeon).", "a run of our DFT code that needed more memory, 2 runs (132 to 175 atoms): 821 to 1,012 s each on 16 vCPUs (Intel Xeon).", "rev-vdW-DF2 single point on a slab in our DFT code, with a search for lower electronic states, 2 runs (132 to 175 atoms): 373 to 383 s each on 32 vCPUs (AMD EPYC).", "r²SCAN+rVV10 single point on a slab in our DFT code, with a search for lower electronic states, 2 runs (132 to 175 atoms): 299 to 712 s each on 16 vCPUs (AMD EPYC, Intel Xeon).", "optB88-vdW single point on a slab in our DFT code, with a search for lower electronic states, 2 runs (132 to 175 atoms): 196 to 224 s each on 16 vCPUs (Intel Xeon).", "RPBE single point on a slab in our DFT code, with a search for lower electronic states, 2 runs (132 to 175 atoms): 134 to 152 s each on 16 vCPUs (AMD EPYC).", "rev-vdW-DF2 force constants of an adsorbate by finite differences in our DFT code, 8 runs (175 atoms): 1,382 to 5,062 s each on 16 vCPUs (AMD EPYC, Intel Xeon)."]}